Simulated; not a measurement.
{"film": "amorphous In–Ga–Zn oxide (In:Ga:Zn = 2:1:2)", "atoms_in_a_cell": {"In": 28, "Ga": 14, "Zn": 28, "O": 91}, "method": "Plane-wave PAW calculations in our DFT code, on periodic amorphous cells of about 72 metal atoms, which a learned potential quenched and r²SCAN relaxed. The other methods are single points there, and the nuclei are at rest. DD-PBE0 has 1/ε∞ of exact exchange, and HISS is a double range-separated hybrid. DD-RSH-CAM has Thomas and Fermi's range here, counting the d shells, which isn't fitted to ε(q) as the published method's is. In the gaps that share is 0.265 and that range 1.28 Å⁻¹, while for ε∞ DD-PBE0's share is 1.11 over r²SCAN's ε∞ of the cell. The structures are from the one k-point (¼, ¼, ¼), and the levels and masses from a 2×2×2 mesh that includes Γ. Permittivities are by perturbation theory, with the field on a shifted 2×2×2 mesh. The middle of the smooth cutoff is at 540 eV, or 510 in the hybrids and 570 in TASK, and the ageing's trials were at 330.", "film's_making": "The film is modelled by 7 cubic, periodic and stoichiometric cells of 161 atoms, with no surface and no hydrogen of their own. A learned potential cooled each from a melt, at 10 K/ps from 1,900 to 700 K, at no pressure. 1 more of this film's cells was dropped for beginning to crystallise. r²SCAN relaxed the cells to zero pressure, though a cube keeps a shear stress of about 1 GPa, and aged them: it put a vacancy (neutral, and +2) or a proton at each O, or a hydride beside each metal atom, relaxed, undid that and relaxed again, and kept any form that was over 0.04 eV lower with no O–O or metal–metal bond. A wider search can still find lower ones. A sputtered or ALD film isn't made so, and its structure may differ.", "definitions": "The gap is from the highest filled level to the lowest empty one. The former is a localised tail state, so it isn't a Tauc gap. An edge's zero is the electrostatic potential within 0.5 Å of the O nuclei, less the free atom's, as a mean. It depends on the PAW datasets, so only changes between films in one method mean anything. Those aren't band offsets, since the zero moves with O's neighbours, as a core level does. The mass is the mean of three at the conduction band's minimum, with no carriers. The ions' part is harmonic and at fixed strain, and one soft mode can raise it greatly, so a film's is its cells' median. A metal atom is bonded to each O within 2.65 Å for In, 2.4 for Ga and 2.5 for Zn. The number of atoms that a state is spread over is the inverse of the sum of their shares' squares. Bragg strength is the mean of the three largest |⟨exp(ik·r)⟩|², and crystal-like atoms are counted by Steinhardt's q₆, each for the more ordered of the cations and the anions. A cell that passed 0.35 or 25% was dropped.", "known_errors": "In one cell of InGaZnO₄, Γ alone gave gaps within 0.05 eV (1.1%) of this mesh's in r²SCAN, TASK, HSE06, PBE0, DD-RSH-CAM and G₀W₀, and finer meshes raised r²SCAN's ε∞ by 0.4%. G₀W₀'s gap there, at Γ, was 21% wider from HSE06 than from r²SCAN. Before any ageing, eight cells of InGaZnO₄ that were three times as large had mean gaps at Γ 11 ± 4% narrower in r²SCAN and 7 ± 2% in HSE06 than eight of this size (with standard errors). So the gap isn't converged in size, probably since a larger cell holds a deeper tail state. In r²SCAN those cells were 1.3 ± 0.8% denser, and their mean bonds 0.1 to 0.2% longer. For ten cells drawn at random across the films, r²SCAN in VASP (at 600 eV, with its own PAW datasets) gave gaps at Γ 1.2 to 2.7% narrower than our DFT code's, and pressures of 0.8 to 1.1 GPa, which our DFT code's stiffnesses turn into 0.8 to 1.2% more volume. With harder datasets, at 750 eV and Γ alone, one of them had −0.6 GPa.", "lab_check": "Against measured films, r²SCAN's densities of InGaZnO₄, In₂O₃ and Ga₂O₃ were 2.3% off and the peaks of six bond lengths 0.9% (root mean squares), within our bars of 5 and 2%. Ten measured gaps, of eight compositions from In:Ga:Zn 1:0:1 to Ga₂O₃, were compared with the nearest of ours. On average HSE06's were 21% too narrow, which misses our bar of 15%, r²SCAN's 56%, TASK's 25% and those of G₀W₀ on r²SCAN 6%, while HISS's were 8% too wide, DD-PBE0's 9% and DD-RSH-CAM's 34%. A measured gap is an extrapolated onset, which leaves out the tail states that set these. HSE06's changes with composition were off by 18% of the measured changes (0.14 eV), within our bar of 50%. With no bar set, for InGaZnO₄ and Ga₂O₃ the root of DD-PBE0's ε∞ was 3 to 5% under the refractive index at 620 to 980 nm, and that ε∞ with the ions' part was 1 and 10% over the static permittivity. The masses and edges weren't checked.", "cell": 2, "structure_in_r²SCAN": {"cube's_side_Å": 12.712, "positions_Å": ["In 5.815 3.973 7.330", "In 7.794 8.482 11.280", "In 0.682 5.784 8.741", "In 11.127 3.145 4.577", "In 8.379 0.205 4.562", "In 5.817 7.094 5.772", "In 8.930 5.660 0.363", "In 12.456 2.126 7.836", "In 0.483 11.893 0.321", "In 8.348 4.965 5.377", "In 7.473 10.744 6.571", "In 1.102 1.909 11.083", "In 10.678 10.198 4.508", "In 6.514 3.432 0.030", "In 9.404 11.527 12.474", "In 4.017 1.266 12.117", "In 1.273 8.822 0.928", "In 7.555 5.127 9.556", "In 10.802 0.417 10.012", "In 11.027 0.147 2.637", "In 10.742 4.740 7.399", "In 3.519 8.349 3.435", "In 3.902 4.114 10.197", "In 1.057 5.345 2.820", "In 8.716 2.974 2.387", "In 0.947 11.677 8.485", "In 3.986 10.117 6.566", "In 3.703 6.527 8.030", "Ga 9.516 1.869 12.398", "Ga 12.143 9.703 11.030", "Ga 10.959 7.622 6.572", "Ga 3.077 1.631 8.257", "Ga 10.704 8.475 1.589", "Ga 0.959 1.947 2.769", "Ga 5.927 2.591 4.263", "Ga 1.797 4.299 0.028", "Ga 12.091 6.558 12.179", "Ga 5.702 10.540 3.452", "Ga 9.887 9.905 8.827", "Ga 6.105 5.578 2.796", "Ga 0.316 8.058 3.816", "Ga 0.611 0.061 5.237", "Zn 3.627 6.355 0.818", "Zn 1.444 3.308 5.667", "Zn 11.827 3.855 0.781", "Zn 1.139 8.713 6.446", "Zn 3.761 11.163 1.429", "Zn 8.060 7.667 7.612", "Zn 10.600 12.345 7.111", "Zn 6.427 0.599 1.714", "Zn 4.607 11.716 9.101", "Zn 8.318 10.469 2.165", "Zn 1.380 10.789 3.628", "Zn 6.177 8.277 1.192", "Zn 6.184 1.849 9.537", "Zn 3.668 0.397 3.924", "Zn 7.669 11.892 9.890", "Zn 4.251 8.729 11.174", "Zn 8.012 8.225 4.126", "Zn 10.902 4.095 10.466", "Zn 3.754 3.099 1.983", "Zn 10.454 6.321 3.570", "Zn 10.213 6.926 9.739", "Zn 8.647 2.130 7.423", "Zn 2.199 8.992 9.066", "Zn 2.740 11.190 11.286", "Zn 6.193 11.022 12.306", "Zn 2.227 6.855 11.115", "Zn 3.828 5.010 4.632", "Zn 5.701 0.638 6.606", "O 6.989 9.250 2.809", "O 2.739 4.767 1.651", "O 1.810 7.442 2.506", "O 9.862 8.460 3.620", "O 8.948 0.301 10.958", "O 11.513 11.422 11.680", "O 4.390 11.899 12.420", "O 9.557 3.437 6.265", "O 9.560 11.348 5.900", "O 1.750 2.176 7.132", "O 7.974 7.508 0.329", "O 5.402 6.494 1.390", "O 4.538 9.466 2.002", "O 10.436 6.643 1.593", "O 5.181 2.062 1.060", "O 2.724 1.795 2.935", "O 4.928 12.128 2.721", "O 3.101 5.218 11.765", "O 1.909 0.132 11.828", "O 12.203 3.978 8.921", "O 12.374 6.373 3.971", "O 7.345 8.642 5.986", "O 5.305 2.744 11.112", "O 9.962 3.595 0.738", "O 10.550 5.830 11.503", "O 0.155 0.820 9.539", "O 5.856 9.065 12.063", "O 9.748 9.880 0.986", "O 12.266 9.120 2.499", "O 9.964 1.606 3.719", "O 6.816 3.519 5.554", "O 8.171 10.607 8.532", "O 2.085 10.154 7.342", "O 0.242 3.589 11.869", "O 5.958 0.024 10.012", "O 2.507 2.560 0.070", "O 9.755 8.672 7.450", "O 9.516 11.575 3.255", "O 2.877 2.261 10.007", "O 12.246 11.620 4.120", "O 7.385 4.563 1.738", "O 1.836 10.804 1.768", "O 5.443 11.450 7.254", "O 12.253 3.671 6.236", "O 10.681 2.291 11.051", "O 11.569 6.638 8.034", "O 10.084 6.234 5.742", "O 7.299 5.915 7.056", "O 4.622 8.174 7.112", "O 12.604 3.475 2.574", "O 2.043 4.554 4.484", "O 3.683 10.242 9.982", "O 2.905 7.928 12.611", "O 10.229 0.494 0.749", "O 4.818 1.424 5.085", "O 7.357 11.756 0.989", "O 4.564 9.718 4.668", "O 10.959 11.386 8.777", "O 1.746 9.038 4.559", "O 7.893 1.963 0.565", "O 7.250 6.333 4.119", "O 4.860 2.068 7.900", "O 2.889 12.547 8.523", "O 7.665 4.719 11.596", "O 7.962 10.520 11.293", "O 8.074 7.298 9.590", "O 2.568 4.911 8.775", "O 7.236 1.645 3.313", "O 2.247 12.094 4.809", "O 5.413 5.138 9.134", "O 0.358 5.573 0.709", "O 3.419 7.618 9.825", "O 12.606 12.679 6.902", "O 1.681 7.334 7.652", "O 12.033 8.745 5.570", "O 7.365 3.090 8.618", "O 4.534 5.350 6.415", "O 5.090 4.014 3.355", "O 9.610 5.022 9.139", "O 1.152 10.159 12.004", "O 9.684 4.431 3.672", "O 6.925 11.389 4.635", "O 0.223 1.709 4.505", "O 10.506 8.885 10.270", "O 4.617 6.713 4.043", "O 7.682 0.651 6.535", "O 12.041 8.367 12.617", "O 0.417 6.659 10.634", "O 0.129 0.636 1.750", "O 0.503 9.889 9.483", "O 10.423 1.374 8.039"], "greatest_shear_stress_from_being_held_cubic_GPa": 1.5}, "network_in_r²SCAN": {"percent_of_atoms_by_their_number_of_bonds": {"In": {"4": 7, "5": 32, "6": 61}, "Ga": {"4": 50, "5": 50}, "Zn": {"4": 79, "5": 21}, "O": {"3": 32, "4": 67, "5": 1}}, "bonds'_quartiles_Å": {"In–O": [2.106, 2.162, 2.232], "Ga–O": [1.846, 1.873, 1.934], "Zn–O": [1.952, 1.991, 2.048]}, "percent_of_linked_polyhedra_that_share": {"a corner": 77, "an edge": 22, "a face": 1}, "radius_of_a_cell's_widest_void_to_the_nuclei_Å": 2.6, "Bragg_strength": 0.31, "percent_of_crystal-like_atoms": 19, "mean_Bader_charges_e": {"In": 1.93, "Ga": 1.94, "Zn": 1.3, "O": -1.29}}, "edge_states_in_HSE06": {"highest_filled": {"atoms_that_it_is_spread_over": 7, "percent_on": {"In": 2, "Ga": 1, "Zn": 12, "O": 85}}, "lowest_empty": {"atoms_that_it_is_spread_over": 145, "percent_on": {"In": 26, "Ga": 7, "Zn": 16, "O": 50}}}, "warnings_on_these_values": ["permittivities: soft_polar_mode"], "values": {"gap, in eV": {"r²SCAN": 1.16, "TASK": 2.07, "HSE06": 2.25, "HISS": 3.15, "DD-PBE0": 3.09, "DD-RSH-CAM": 3.9, "G₀W₀ on r²SCAN": 2.58}, "valence edge against a reference at the O atoms, in eV": {"r²SCAN": -10.1, "TASK": -10.59, "HSE06": -10.92, "HISS": -11.93, "DD-PBE0": -11.44, "DD-RSH-CAM": -12.28}, "conduction edge against a reference at the O atoms, in eV": {"r²SCAN": -8.94, "TASK": -8.52, "HSE06": -8.67, "HISS": -8.78, "DD-PBE0": -8.35, "DD-RSH-CAM": -8.39}, "electron's effective mass, in m₀": {"r²SCAN": 0.22, "TASK": 0.276, "HSE06": 0.248}, "optical permittivity ε∞": {"r²SCAN": 4.21, "DD-PBE0": 3.77}, "ions' part of the static permittivity": {"r²SCAN": 9.4}, "density, in g/cm³": {"r²SCAN": 6.04}, "mean In–O bond, in Å": {"r²SCAN": 2.184}, "mean Ga–O bond, in Å": {"r²SCAN": 1.913}, "mean Zn–O bond, in Å": {"r²SCAN": 2.01}, "mean number of bonds of In": {"r²SCAN": 5.54}, "mean number of bonds of Ga": {"r²SCAN": 4.5}, "mean number of bonds of Zn": {"r²SCAN": 4.21}, "mean number of bonds of O": {"r²SCAN": 3.69}}, "ageing_in_r²SCAN": {"trials": 426, "of_which_lowered_the_cell": 2, "lower_forms_taken": 2, "each_cell's_fall_in_energy_eV": [0.45], "like_trials_afterwards_at_random_sites": 24, "falls_of_over_0.04_eV_in_those": []}, "note_on_the_runs": "A run of the ageing, or of its test, holds dozens to hundreds of relaxations, of which only the longest gives the steps and atoms below. A figure in a warning there is one run's.", "run_times": ["anneals by molecular dynamics, and relaxations with a learned potential, and not DFT, 7 runs (161 atoms): 127 to 1,100 s each on one shared H100.", "r²SCAN relaxation of the atoms and the volume, in our DFT code, 2 runs (161 atoms): 11 to 12 s each on one H200.", "r²SCAN relaxations that age the cell, in our DFT code, 2 runs (161 to 162 atoms): 277 to 1,221 s each on one H200.", "permittivities by perturbation theory, in r²SCAN and then DD-PBE0, in our DFT code (161 atoms): 154 s on one H200.", "single points in r²SCAN, TASK, HSE06, HISS, DD-PBE0, DD-RSH-CAM, with the search for lower states, in our DFT code (161 atoms): 163 s on one H200.", "G₀W₀ on r²SCAN, in our DFT code (161 atoms): 39 s on one H200.", "effective masses by perturbation theory, in r²SCAN, TASK and HSE06, in our DFT code (161 atoms): 20 s on one H200.", "r²SCAN relaxations that test the cell's ageing, in our DFT code (160 atoms): 98 s on one H200."]}